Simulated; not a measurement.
{"formula": "SbO2", "space_group": "C2/c", "property": "point defect", "of": {"defect": "C on O's site", "site": ["O", "8f", 0.1924, 0.4483, 0.6761]}, "method": {"name": "HSE06 supercell at one k-point, with the atoms held where r²SCAN left them after a search in PBEsol, and corrected for its size", "program": "VASP 6.6.1, with our DFT code for the band gap and the permittivities, and pydefect 0.10.1 for the correction"}, "notes": ["Only the nearest neighbours are listed, so longer bonds may be left out.", "The remaining notes are on the crystal's structure and ground state.", "The gap in r²SCAN is typically 20 to 30% too narrow, by our tests."], "caution": "Some of these results are doubtful; see the notes after them.", "values": {"host_band_gap_eV": 3.51, "stable_charges": [4, 3, 2, -1, -2], "further_charges_may_be_stable": true, "transition_levels": [{"charges": "+4/+3", "above_valence_band_eV": 0.34, "below_conduction_band_eV": 3.18}, {"charges": "+3/+2", "above_valence_band_eV": 0.35, "below_conduction_band_eV": 3.16}, {"charges": "+2/-1", "above_valence_band_eV": 1.74, "below_conduction_band_eV": 1.77}, {"charges": "-1/-2", "above_valence_band_eV": 2.22, "below_conduction_band_eV": 1.29}]}, "structure": {"cell": {"a": 12.127, "b": 4.864, "c": 5.406, "beta": 104.21}, "sites": [["Sb", "4c", 0.25, 0.25, 0], ["Sb", "4e", 0, 0.2124, 0.25], ["O", "8f", 0.0938, 0.0876, 0.9657], ["O", "8f", 0.1924, 0.4483, 0.6761]], "relaxed_in": "r²SCAN", "starting_structure": "a measured one from the Crystallography Open Database"}, "ground_state": {"method": "r²SCAN", "program": "our DFT code", "energy_above_hull_meV_per_atom": 0, "magnetic_order": "none"}, "notes_on_the_results": {"notes": ["Charges from +4 to −2 were calculated, in a supercell of 72 atoms whose images lie 10.2 Å apart. There, at one mean-value k-point, away from Γ, VASP relaxed 26 defect structures with PBEsol, and then, with r²SCAN, the best at each charge that the defect held. A relaxation stops, often at its first step in the second functional, once it is predicted to gain under 4 meV more in the first or 8 meV in the second, and that gain is counted. One that runs out of steps may have up to 50 meV left. The size correction (after Kumagai and Oba) uses a static permittivity of 12 to 31 by axis. Of two sites it is on the one that is lowest at a charge of −2, by 0.61 eV in PBEsol. Its other charges were started only there, and on another site its levels may differ.", "VASP then ran HSE06 on eight of the defect's structures and on the perfect cell, with the atoms held. Those are the states that were stable in r²SCAN or might become so, and the hybrid hasn't tested any other charge. The valence-band top is the perfect cell's highest level, moved by r²SCAN's step from its k-point to the true top, and the gap of 3.5 eV is HSE06's by our DFT code. These values leave out spin–orbit coupling, which hardly changes the ground state's gap.", "As the Fermi level rises through the gap, the defect's charge goes from +4 to +3, then +2, then −1, then −2. (+4/+3) lies 0.34 eV above the valence-band top and 3.18 eV below the conduction-band bottom. (+3/+2) lies 0.35 eV above the valence-band top and 3.16 eV below the conduction-band bottom. (+2/−1) lies 1.74 eV above the valence-band top and 1.77 eV below the conduction-band bottom. It takes more than one electron at once (negative U), and there the charge +1 lies 0.59 eV higher and 0 lies 0.05 eV higher. (−1/−2) lies 2.22 eV above the valence-band top and 1.29 eV below the conduction-band bottom.", "Counting from the valence-band top, the study from r²SCAN's energies, in the same gap, has (+4/+3) at 0.41 eV; (+3/+2) at 0.48 eV; (+2/0) at 1.56 eV; (0/−1) at 1.69 eV; (−1/−2) at 2.37 eV.", "At a charge of −2, it has 4 Sb at 2.08 to 2.43 Å, where O had 2 Sb at 1.97 Å, and lies 0.4 Å off the site. At a charge of −1, with one unpaired electron and 65% of the atoms' spin on one C, it has 3 Sb at 2.11 to 2.48 Å, where O had 2 Sb at 1.97 Å, and lies 0.4 Å off the site. At a charge of +2, it has 1 O at 1.23 Å and 2 Sb at 2.12 to 2.15 Å, where O had 2 Sb at 1.97 Å, and one O atom has moved 2.2 Å towards the defect's site. At a charge of +3, with one unpaired electron, it has 1 O at 1.19 Å, where O had 2 Sb at 1.97 Å (of which 2 Sb are now 2.21 Å away), and one O atom has moved 2.4 Å towards the defect's site. At a charge of +4, it has 1 O at 1.22 Å, where O had 2 Sb at 1.97 Å (of which 2 Sb are now 2.61 to 3.48 Å away), and lies 1.5 Å off the site.", "At a charge of +2, HSE06 leaves a force of 1.7 eV/Å, net of any in the perfect cell, on an atom, so that state might gain up to some tenths of an eV by relaxing.", "The charge +3 is stable by only 0.01 eV, which is within this method's error, so it may not be stable at all. In the study in r²SCAN, the last hole at a charge of +4 is bound hardly more deeply, if at all, than one that traps itself in the perfect crystal, which gains 0.31 eV with its self-interaction avoided. So it may belong or pass to the host, and that charge may not be stable. HSE06 often makes so wide a gap too narrow, by a few tenths of an eV or, in the widest, by over 2 eV, so levels may lie further from one edge or both than is given, and one just inside the true gap may be missed."], "on_the_method": {"known_error": "Only two deep acceptors' levels were checked, which were 0.06 and 0.13 eV deeper than measured."}}, "run_times": {"this_property": ["Our DFT code, r²SCAN single point (12 atoms, 60 k-points): 4 s on 4 vCPUs (AMD EPYC).", "Our DFT code, HSE06 single point with band energies (12 atoms, 60 k-points, bands at 3 k-points): 2.5 min on 16 vCPUs (Intel Xeon).", "Our DFT code, r²SCAN single point with band energies (12 atoms, 120 k-points, bands at 4 k-points): 8 s on 4 vCPUs (AMD EPYC).", "Our DFT code, r²SCAN DFPT Γ-point phonons, permittivity and Born charges with their ground state (12 atoms, 100 k-points, further k-points of its own for the field's response): 26 s on 16 vCPUs (AMD EPYC).", "pydefect, finite-size charge corrections, 45 runs: 1 to 4 s each on 4 vCPUs, summing to 1.9 min.", "Its runs, timed or not, include those on the perfect crystal, and the semilocal search for the defect's structures."]}}